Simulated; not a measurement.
{"formula": "BaRh2As2", "space_group": "C2/c", "property": "orbital make-up of the electronic states", "method": {"name": "r²SCAN, with Löwdin's projections of the states", "program": "our DFT code", "known_error": "In our tests on 61 crystals, our DFT code and VASP agreed within 0.05 eV on a centre and 1 point on a share nine times in ten, but another choice of orbitals often changes a share by 10 to 60% of itself, and typically moves a centre by 0.1 eV, or by 0.3 for an early metal's d and 0.7 for a metal's p."}, "notes": ["Our DFT code projects the states on free atoms' orbitals, made orthogonal by Löwdin's method, and our own script averages over energy, so counts and shares are approximate.", "A shell's centre is the mean energy of the middle 80% of its filled states, over all its element's atoms, and its marks are the means around their 10% and 90% points. Its count includes its share of the bonds, so a formally empty shell has one too.", "Energies are from the Fermi level, and states are counted down to −12 eV, or −17 for Ba 5p, As 4s and As 4p. A shell may have gaps between its marks, so its centre is a mean and needn't be a level. Weight in a distant band can pull a mark far out, and the centre too.", "Densities of states are of both spins, and are converged to about 5%, except beside narrow peaks and in dips. Those at the Fermi level are averaged over about 0.1 eV, so beside a steep edge they take in its tail.", "The rest of the states lies in shells that aren't named, such as most elements' outer s, or in no orbital, as between the atoms. Most metals' empty p shells aren't projected on, so their neighbours' counts and shares take in part of that weight.", "The empty d shell of Ba is projected on for the shares, and not for the counts.", "The d shell of Ba is wide enough to take in part of the neighbours' states, so its weight at the Fermi level can be too high.", "These states are calculated without spin–orbit coupling, which would split Ba 5p."], "caution": "The crystal's structure or ground state is in some doubt; see the notes after the results.", "values": {"filled_shells": {"Ba 5p": {"electrons_per_atom": 6.0, "centre_eV": -13.89, "lower_mark_eV": -14.2, "upper_mark_eV": -13.1}, "Rh 4d": {"electrons_per_atom": 8.4, "centre_eV": -2.91, "lower_mark_eV": -5.2, "upper_mark_eV": -1.1}, "As 4s": {"electrons_per_atom": 1.6, "centre_eV": -11.79, "lower_mark_eV": -13.0, "upper_mark_eV": -7.6}, "As 4p": {"electrons_per_atom": 3.7, "centre_eV": -4.02, "lower_mark_eV": -5.9, "upper_mark_eV": -1.0}}, "states_at_the_fermi_level_per_eV_per_atom": 0.44, "mean_states_per_eV_per_atom_in_ranges_from_the_fermi_level": {"−1.5 to 0 eV": 0.57, "−0.3 to 0 eV": 0.49, "0 to 0.3 eV": 0.39, "0 to 1.5 eV": 0.49}, "shares_at_the_fermi_level_percent": {"Rh 4d": 48, "As 4p": 27, "Ba 5d": 13, "As 4s": 4, "the rest": 8}, "states_at_the_fermi_level_per_eV_per_atom_of_its_element": {"Ba 5d": 0.29, "Rh 4d": 0.52, "As 4s": 0.042, "As 4p": 0.3}}, "structure": {"cell": {"a": 11.104, "b": 6.982, "c": 7.773, "beta": 132.79}, "sites": [["Ba", "4e", 0, 0.1142, 0.25], ["Rh", "8f", 0.1119, 0.394, 0.7126], ["As", "8f", 0.1835, 0.3548, 0.0892]], "relaxed_in": "r²SCAN", "starting_structure": "a calculated one from the Alexandria database"}, "ground_state": {"method": "r²SCAN", "program": "our DFT code", "energy_above_hull_meV_per_atom": 42, "magnetic_order": "none"}, "notes_on_the_results": {"notes": ["Within 1.5 eV of the Fermi level the density of states, per eV and atom and averaged over about 0.1 eV, is highest (0.77) at −1.40 eV. Within 1.5 eV of the Fermi level it is lowest (0.37) at +0.25 eV.", "The remaining notes are on the crystal's structure and ground state.", "The crystal lies 42 meV per atom above another structure of this formula, one from the Materials Project in space group I4/mmm."]}, "run_times": {"this_property": ["Our DFT code, r²SCAN single point with density of states, 2 runs (10 atoms, 7×7×7 k-mesh, 13×13×13 k-mesh for the density of states): 42 to 50 s each on 16 vCPUs (AMD EPYC).", "Of these, the runs added for the analysis of the shells (methods run: r²SCAN) used 11 vCPU-minutes.", "Of these, the runs added for the analysis of the Fermi level (methods run: r²SCAN) used 13 vCPU-minutes.", "A calculation may also rest on runs that weren't added for it."]}}